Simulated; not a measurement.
{"step": "Mo(NH3)(PF3)3* → Mo(NH3)(PF3)2* + PF3*", "face": "β-Mo₂N(001)", "about": "Part of a network of reactions for the thermal atomic layer deposition of Mo2N on itself. The slab was cut from the crystal at rev-vdW-DF2's lattice (a = 4.244, c = 7.987 Å), and is 10.3 Å thick, with its lowest 67% of atoms held and Mo and N outermost. In rev-vdW-DF2 it had the lowest surface energy of 12 endings with the film's own formula, of 8 low-index faces that aren't polar, each in its smallest cell. In rev-vdW-DF2's tests of this slab with Cl, CO and an adatom, a finer k-mesh than the energies' moved an energy of adsorption by up to 0.03 eV (1.3%), a wider cell (where the site was the same) by 0.01 eV (0.4%), and more held layers by 0.01 eV (0.6%), where the percentages are of those energies' mean size. In rev-vdW-DF2 3.5% of the bulk crystal's phonon modes are imaginary, down to 125i cm⁻¹, so it may distort, though this slab didn't. By that functional's static energies this ending would take up more N wherever the film is stable, so a lone fragment here binds to a face that would probably be partly covered. Vibrations are taken on a rigid slab, so by the reduced mass the stretch of a bond to one of its N, other than H's, can be a quarter or more too low. The film is taken to be this form of the crystal, though it may grow in another, or be amorphous.", "method": "Plane-wave PAW DFT in our DFT code. rev-vdW-DF2 made the structures and vibrations, from starts that learned potentials proposed, and r²SCAN+rVV10, optB88-vdW and RPBE are single points on those structures. optB88-vdW is close kin to rev-vdW-DF2, so their agreement shows little, and RPBE has no dispersion, so it binds large fragments too weakly. A star marks what is adsorbed. Each fragment is alone in its cell on a clean face, where a film that grows is crowded and rough. Energies are electronic, with no zero-point energy unless they say so. The slab is Mo108N54, with its lowest 108 atoms held, in a cell of 1.62 nm² by 27.5 Å, with a dipole correction. Its k-mesh is 2×2 shifted for structures and 2×2 shifted for energies, which are extrapolated from a Gaussian smearing of 0.2 eV. Each energy had a search for lower electronic states. rev-vdW-DF2's also tested for a magnet, and the other methods have spin only where it found one. Wavenumbers are with the slab held still, so by the reduced mass the stretch of a bond to one of its atoms is too low, by up to about half where that atom is much the lighter. Reactants and products are each at their lowest found, and apart, from runs that aren't among those timed here. Atoms count as bonded within 1.22 times the sum of their covalent radii plus 0.1 Å, and hollows of different stacking aren't told apart.", "search": "The learned potential PET-MAD began 18 scans and 40 guesses with the bonds half made, and refined the lowest, which it also tried at 24 other places. Another learned potential climbed from 32 copies of the lowest tops. DFT tried 2 of the lowest paths, and a lower one may exist. Moves between sites and conformers are taken to be faster than the step. One calculator jumped between all these structures, which is the likely cause of any warning on its trajectory's energy.", "known_errors": ["Against 15 barriers of small molecules on Ru, Rh, Ir and NiAl, derived from measurements (three are those of functionals that match molecular beams, one of them RPBE), the mean absolute error was 0.41 eV (46% of the mean size) in rev-vdW-DF2, 0.50 (55%) in r²SCAN+rVV10, 0.35 (39%) in optB88-vdW and 0.16 (18%) in RPBE. On average rev-vdW-DF2 put the 7 from the gas 0.56 eV (77%) too low, the 5 splittings on the surface 0.29 eV (31%) too low and the 3 recombinations 0.28 eV (22%) too high. In rev-vdW-DF2, 29 differences between them of over 0.2 eV (0.87 on average) were 58% off, and 86% had the right sign. So rev-vdW-DF2 missed our pass mark (0.2 eV and 25%, with differences under 50% off and 85% right in sign). RPBE met it. Trends between faces are barely tested. No measured case had a halogen, a precursor or a large ligand, or was on Mo or a silicide.", "In all 26 whole reactions that were checked against tabulated enthalpies (of metal halides, carbonyls and RuO₄), all four methods put the way from the gaseous precursor to the film too far uphill, by a mean 1.6 to 1.9 eV a molecule (47% to 57% of the mean size). Their spread doesn't show this error, and how it's shared among the steps is unknown.", "A random 162 steps were searched again on PET-MAD alone, about three times as hard and from another seed. In rev-vdW-DF2 its top was over 0.1 eV lower (about 14% of a typical barrier) in 24, and that much higher in 11. Only 10 of the lower ones were converged saddles that lead to the products, and those were at most 0.5 eV lower.", "As a test of the program alone, VASP made r²SCAN+rVV10 single points on the same structures for 1099 steps of smaller fragments without spin. Its barriers differed from our DFT code's by a mean 0.004 eV (0.6% of their mean size), and by at most 0.03."], "outcome": "On the lowest proposed path DFT couldn't converge this step's saddle, so the barrier is only an estimate, which may be too high or too low. The top is no stationary point: DFT relaxed it with its reacting coordinates held where PET-MAD's path was highest, and with springs on any other bond within the adsorbate that was about to part. Its distances from the slab were held too, as a first relaxation slid away from that point or was otherwise unsound. ", "reaction_energy_eV": {"rev-vdW-DF2": -0.36, "r²SCAN+rVV10": -0.44, "optB88-vdW": -0.31, "RPBE": -0.02, "range": "0.42 eV, 149% of their mean size (0.13 eV without RPBE)", "signs": "too near zero to tell"}, "in_rev-vdW-DF2": {"apart": {"Mo(NH3)(PF3)3*": "Mo to 4 Mo; F to 1 Mo (×2); P to 1 Mo", "Mo(NH3)(PF3)2*": "Mo to 3 Mo and 1 N; F to 1 Mo (×3); P to 1 Mo; P to 2 Mo", "PF3*": "F to 1 Mo; P to 2 Mo"}, "at_the_top": {"bonds_to_the_slab_Å": {"Mo1–Mo(s)": [2.73, 2.78, 2.92, 3.02], "P3–Mo(s)": [3.02], "P7–Mo(s)": [2.67], "P11–Mo(s)": [3.0]}, "own_bonds_Å": {"Mo1–P3": 2.3, "F2–P3": 1.62, "P3–F4": 1.61, "P3–F5": 1.6, "Mo1–P7": 2.49, "F6–P7": 1.62, "P7–F8": 1.64, "P7–F9": 1.61, "Mo1–P11": 2.29, "F10–P11": 1.62, "P11–F12": 1.62, "P11–F13": 1.6, "Mo1–N14": 2.37}, "bader_charge_e": -0.66, "bader_charges_e": {"Mo1": 0.56, "F2": -0.81, "P3": 2.0, "F4": -0.79, "F5": -0.81, "F6": -0.79, "P7": 1.96, "F8": -0.81, "F9": -0.81, "F10": -0.82, "P11": 1.96, "F12": -0.82, "F13": -0.79, "N14": -1.05}, "work_function_eV": {"clean": 4.16, "with_it": 4.69}, "d_band_centre_of_the_bonded_atoms_when_clean_eV": -0.31, "largest_move_of_a_slab_atom_Å": 0.14, "wavenumbers_cm-1": "83i 23 35 40 48 57 67 78 84 92 99 101 117 140 155 184 187 206 211 218 222 237 261 278 294 318 322 329 363 371 388 465 484 493 571 622 648 688 692 702 715 733 735 756 788 1210 1594 1603 3310 3400 3423"}}, "notes": ["Whatever has over nine atoms other than H is in a wider cell than the rest. Each energy is taken against its own cell's clean slab."], "run_times": ["a search for a fragment's poses with the learned potential PET-MAD (179 atoms): 3,857 s on 16 vCPUs (Intel Xeon).", "a search for a step's saddles with the learned potential PET-MAD (179 atoms): 4,069 s on 16 vCPUs (Intel Xeon).", "rev-vdW-DF2 search for a saddle and its ends in our DFT code, with the learned potential PET-MAD choosing the steps, 3 runs (179 atoms): 3,318 to 13,953 s each on 16 vCPUs (AMD EPYC, Intel Xeon).", "rev-vdW-DF2 relaxation of a slab in our DFT code (162 atoms): 446 s on 16 vCPUs (Intel Xeon).", "rev-vdW-DF2 single point on a slab in our DFT code, with a search for lower electronic states, 3 runs (162 to 179 atoms): 73 to 1,110 s each on 16 vCPUs (AMD EPYC, Intel Xeon).", "r²SCAN+rVV10 single point on a slab in our DFT code, with a search for lower electronic states, 2 runs (162 to 179 atoms): 229 to 430 s each on 16 vCPUs (AMD EPYC, Intel Xeon).", "optB88-vdW single point on a slab in our DFT code, with a search for lower electronic states, 2 runs (162 to 179 atoms): 88 to 96 s each on 16 vCPUs (AMD EPYC, Intel Xeon).", "RPBE single point on a slab in our DFT code, with a search for lower electronic states, 2 runs (162 to 179 atoms): 68 to 86 s each on 16 vCPUs (AMD EPYC).", "searches for saddles and their ends with a learned potential, and not DFT (179 atoms): 57 s on one shared H100.", "rev-vdW-DF2 relaxation of a held top in our DFT code, with the learned potential PET-MAD choosing the steps, 2 runs (179 atoms): 229 to 321 s each on 16 vCPUs (AMD EPYC).", "rev-vdW-DF2 force constants of an adsorbate by finite differences in our DFT code, 3 runs (179 atoms): 2,071 to 2,646 s each on 16 vCPUs (Intel Xeon)."]}